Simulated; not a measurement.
{"formula": "HoMgIn", "space_group": "P-62m", "property": "orbital make-up of the electronic states", "method": {"name": "r²SCAN, with Löwdin's projections of the states", "program": "our DFT code", "known_error": "In our tests on 61 crystals, our DFT code and VASP agreed within 0.05 eV on a centre and 1 point on a share nine times in ten, but another choice of orbitals often changes a share by 10 to 60% of itself, and typically moves a centre by 0.1 eV, or by 0.3 for an early metal's d and 0.7 for a metal's p."}, "notes": ["Our DFT code projects the states on free atoms' orbitals, made orthogonal by Löwdin's method, and our own script averages over energy, so counts and shares are approximate.", "A shell's centre is the mean energy of the middle 80% of its filled states, over all its element's atoms, and its marks are the means around their 10% and 90% points. Its count includes its share of the bonds, so a formally empty shell has one too.", "Energies are from the Fermi level, and states are counted down to −17 eV. A shell may have gaps between its marks, so its centre is a mean and needn't be a level. Weight in a distant band can pull a mark far out, and the centre too.", "Densities of states are of both spins, and are converged to about 5%, except beside narrow peaks and in dips. Those at the Fermi level are averaged over about 0.1 eV, so beside a steep edge they take in its tail.", "The rest of the states lies in shells that aren't named, such as most elements' outer s, or in no orbital, as between the atoms. Most metals' empty p shells aren't projected on, so their neighbours' counts and shares take in part of that weight.", "The d shell of Ho is wide enough to take in part of the neighbours' states, so its weight in the filled states and at the Fermi level can be too high.", "These states are calculated without spin–orbit coupling, which would split In 5p.", "The remaining notes are on the crystal's structure and ground state.", "Ho is calculated as trivalent, with its 4f electrons held in the core, so their moment and levels are left out. Its PAW file is pslibrary's, regenerated with an added f projector that was set by agreement with VASP."], "caution": "The crystal's structure or ground state is in some doubt; see the notes after the results.", "values": {"filled_shells": {"Ho 5d": {"electrons_per_atom": 2.1, "centre_eV": -1.89, "lower_mark_eV": -5.3, "upper_mark_eV": -0.6}, "In 5s": {"electrons_per_atom": 1.3, "centre_eV": -6.07, "lower_mark_eV": -7.4, "upper_mark_eV": -3.2}, "In 5p": {"electrons_per_atom": 3.2, "centre_eV": -2.05, "lower_mark_eV": -4.3, "upper_mark_eV": -0.8}}, "states_at_the_fermi_level_per_eV_per_atom": 0.13, "mean_states_per_eV_per_atom_in_ranges_from_the_fermi_level": {"−1.5 to 0 eV": 0.59, "−0.3 to 0 eV": 0.099, "0 to 0.3 eV": 0.27, "0 to 1.5 eV": 0.67}, "shares_at_the_fermi_level_percent": {"Ho 5d": 64, "In 5p": 23, "the rest": 13}, "states_at_the_fermi_level_per_eV_per_atom_of_its_element": {"Ho 5d": 0.25, "In 5s": 0.001, "In 5p": 0.087}}, "structure": {"cell": {"a": 7.469, "c": 4.644}, "sites": [["Ho", "3f", 0.4349, 0, 0], ["Mg", "3g", 0.7585, 0, 0.5], ["In", "1a", 0, 0, 0], ["In", "2d", "1/3", "2/3", 0.5]], "relaxed_in": "r²SCAN", "starting_structure": "a calculated one from the Materials Project"}, "ground_state": {"method": "r²SCAN", "program": "our DFT code", "energy_above_hull_meV_per_atom": 0, "magnetic_order_without_4f_moments": "none"}, "notes_on_the_results": {"notes": ["Within 1.5 eV of the Fermi level the density of states, per eV and atom and averaged over about 0.1 eV, is highest (0.95) at −1.15 eV. It stays above half of that from −1.98 to −0.48 eV, which reaches beyond those 1.5 eV. Within 1.5 eV of the Fermi level it is lowest (0.095) at −0.15 eV.", "The remaining notes are on the crystal's structure and ground state.", "Learned potentials relaxed some other structures of this formula and put them higher, and DFT didn't calculate them, so one may still be lower."]}, "run_times": {"this_property": ["Our DFT code, r²SCAN single point with density of states (9 atoms, 288 k-points, 1,400-point k-mesh for the density of states): 24 s on 16 vCPUs (AMD EPYC)."]}}